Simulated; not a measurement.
{"film": "amorphous In–Ga–Zn oxide (In:Ga:Zn = 4:1:1)", "defect": "an oxygen vacancy", "series": "Oxygen vacancies in amorphous In–Ga–Zn oxide (In:Ga:Zn = 4:1:1), from site to site", "method": "Plane-wave PAW DFT in our DFT code, at the one k-point (¼, ¼, ¼) and at the film's own fixed lattice. r²SCAN found the structures, with the middle of a smooth cutoff at 330 eV in the searches and then at 540 eV. HSE06, DD-PBE0 and HISS are single points at those structures, at 510 eV. DD-PBE0 has 1/ε∞ = 0.257 of exact exchange, by the film's calculated ε∞, and HISS is a double range-separated hybrid. An even number of electrons was relaxed without spin, and then tested for a lower magnetic state in r²SCAN, but in the hybrids only at saddles with a narrow gap. \"HSE06, relaxed\" is no single point, but has each structure converged again in HSE06. At each charge DFT relaxed starting structures about the site, and for a full shell that stayed there a learned potential proposed more. The lowest form at the site was taken, which needn't be the lowest in the cell. Where hops were searched, it then settled, step by step, into any lower minimum that it reaches with its electrons kept, either over less than 0.2 eV or, if that minimum is no hop away, by a way no higher than its lowest hop. Values are for the settled form unless they say otherwise. A vacancy lies at that O site of the perfect film which is left over when all O are matched to those by the least movement, so it can move while trapped electrons stay on some of the same metals. An ionised one often settles at another site, and its main level then includes that move. Annealing, which wasn't done, would let an ionised one find lower sites and the glass close up further about it, and so raise its levels. A formation energy has the Fermi level at the conduction edge, counts O from ½O₂ and H from ½H₂ at rest, and has Kumagai and Oba's correction for a charge's images. A level (q/q′) is the Fermi level at which those charges tie. Levels are counted from the same method's conduction edge in the perfect cell, with its atoms at rest, so a negative one is in the gap and a positive one in the band. That edge is at Γ, from a 2×2×2 mesh. Electrons that spread over more than a quarter of the atoms are the band's, and give no value. Atoms' shares and charges, lengths and harmonic wavenumbers are r²SCAN's. A free energy adds the ideal gas and three modes for each atom that comes or goes, and no other change in the film's vibrations or edges. To see whether the glass itself had relaxed, each full shell's form was undone, with any missing O put back in the best of up to 25 holes. A form one hop away wasn't, and may include such a gain. It's the end of one of the lowest few hops, and others may end lower. In, Ga and Zn count as bonded to O within 2.65, 2.35 and 2.5 Å, and to H within 2.45, 2.2 and 2.25. A bond to O is broken or made if it passes that by 0.15 Å on both sides. Coordinates are in Å from the O, the vacant site, the H or the middle of two H.", "film's_making": "The film is modelled by 7 cubic, periodic and stoichiometric cells of 174 atoms, with no surface and no hydrogen of their own. A learned potential cooled each from a melt, at 10 K/ps from 1,900 to 700 K, at no pressure. 1 more of this film's cells was dropped for beginning to crystallise. r²SCAN relaxed the cells to zero pressure, though a cube keeps a shear stress of about 1 GPa, and aged them: it put a vacancy (neutral, and +2) or a proton at each O, or a hydride beside each metal atom, relaxed, undid that and relaxed again, and kept any form that was over 0.04 eV lower with no O–O or metal–metal bond. A wider search can still find lower ones. A sputtered or ALD film isn't made so, and its structure may differ.", "known_errors": "At 34 sites r²SCAN's search was repeated with twice the effort and another seed. Of their 60 forms, 49 kept their energy within 0.05 eV. Seven came out lower, by up to 0.4 eV (about 30% of r²SCAN's gap), and four higher, by up to 0.75. Forms in five compositions were relaxed again in cells eight times as large, in r²SCAN at the lower cutoff and with no new search. Some bare vacancies then gave their electrons to the band, and fell by 0.4 to 1.5 eV (30% of r²SCAN's gap or more), so the small cell can hold forms that a film wouldn't. They were all three neutral ones whose filled level lay within 0.3 eV of the conduction edge, three of 13 from there to 0.7, and seven of nine at +1 within 0.6, but none of 13 deeper forms. With electrons kept at the defect, 39 levels moved by 0.05 eV (root mean square; 4% of that gap), and 81 formation energies by 0.06, but 20 others, in which more than five atoms move over 0.5 Å, by 0.18 (15%). At the same structures, 16 r²SCAN levels differed in VASP by 0.04 eV, and 40 formation energies by 0.07 (root mean squares; 3 and 5% of the gap). From each method's conduction edge, 29 levels lay on average 0.57 eV higher in r²SCAN than in the RPA with G₀W₀'s edge, and 0.40 higher in HSE06 (19 and 14% of G₀W₀'s gap). DD-PBE0's and HISS's differed from the RPA's by 2 and 5% of it (root mean squares), though their gaps are 17% wider. Where the ionised vacancy barely stays at its site, how far it settles depends on the search. ", "lab_check": "We found no measured thermodynamic level or formation energy of this defect in an amorphous film, so those and their trends with composition are unchecked. In crystalline ZnO, each method makes the vacancy deep, with no stable +1 charge, as is observed. Its filled level's depth there was 32% (1.0 eV) less than its absorption peak's energy in HSE06, which misses our bar of 0.8 eV, and 9 to 11% less in DD-PBE0 and HISS. With no bar set, 53 neutral vacancies' filled levels in amorphous InGaZnO₄ were compared with the mean optical depths of states in two sorts of transistor, which were put down to vacancies only by comparison with DFT. On average HSE06's were 17 and 31% too shallow, DD-PBE0's 36 and 13% too deep, and HISS's within 15%. HSE06's gap of amorphous InGaZnO₄ is 21% under measured ones, and DD-PBE0's and HISS's are 8 to 9% over.", "cell": {"atoms": "In48 Ga12 Zn12 O102", "side_Å": 13.24, "film's_density_g/cm³": 6.37}, "site": "cell 7, site 164 (In2GaZn), an O that was chosen at random, apart from its cell's others, but its defect then led to a lower form of the cell, in which it needn't be a typical one", "that_O_in_the_perfect_film": {"its_metals_(and_how_many_O_each_has)": "Ga at 1.88 Å (4 O), Zn at 2.03 Å (4 O), In at 2.22 Å (6 O), In at 2.28 Å (6 O)", "Bader_charge_e": -1.3, "electron's_potential_energy_over_the_mean_at_O_eV": -0.35, "atoms_within_3.5_Å_xyz": "O 0.00 0.00 0.00; Ga 1.54 -1.00 0.39; Zn -0.34 0.90 1.79; In -2.00 -0.96 -0.12; In 1.02 1.88 -0.78; O 2.66 0.39 -0.27; O -2.29 0.89 1.15; O 1.01 2.15 1.62; O -1.11 -2.17 -1.61; O 1.53 -1.50 2.14; O -1.00 2.84 -0.96; O -1.54 -2.36 1.43; O 2.05 -2.27 -0.86; Ga -2.51 2.14 -0.20; O -3.03 0.85 -1.48"}, "cell's_gap_eV": {"r²SCAN": 1.06, "HSE06": 2.11, "DD-PBE0": 2.87, "HISS": 3.0, "HSE06, relaxed": 2.19}, "calculated_static_permittivity_in_the_correction": 14.0, "charges": [{"charge": "+2", "starting_structures": "28, of which 12 went to another place or bonding", "film's_change": {"furthest_move": "O by 1.61 Å", "move_over_0.5_Å": "7 O, 1 Ga and 2 In", "bonds_broken": "4 In–O and 1 Ga–O", "bonds_made": "6 In–O, 1 Ga–O and 1 Zn–O"}, "atoms_within_3.5_Å_xyz": "O 0.29 -0.96 1.61; Ga 1.83 -0.98 0.65; Zn -0.33 0.91 2.00; O -1.96 0.81 0.95; O 2.32 0.49 -0.43; In -2.16 -1.09 0.15; In 1.06 2.09 -0.97; O -1.06 -1.85 -1.45; O 1.04 2.13 1.63; O 2.00 -2.21 -0.75; O -0.97 2.80 -1.08; Ga -2.45 2.07 -0.27; Zn 0.41 -3.19 -1.27", "formation_energy_eV": {"r²SCAN": 1.73, "HSE06": 1.8, "DD-PBE0": 2.48, "HISS": 2.84, "HSE06, relaxed": 1.86}, "of_which_the_images'_correction_in_r²SCAN_eV": 0.31}, {"charge": "+1", "starting_structures": "3, of which 2 gave electrons to the conduction band", "trapped_electrons": {"of_the_highest_filled_level": "Ga with 3 O has 23% (and gains 0.47 e), Zn with 3 O has 16% (and gains 0.23 e)", "closest_of_those_metals": "Ga–Zn at 2.67 Å, against 3.02 in the perfect film"}, "film's_change": {"furthest_move": "O by 1.78 Å", "move_over_0.5_Å": "3 O and 1 In", "bonds_broken": "2 In–O", "bonds_made": "2 In–O"}, "trapped_electrons'_Kohn–Sham_level_eV": {"r²SCAN": -0.9, "HSE06": -1.57, "DD-PBE0": -2.3, "HISS": -2.29}, "formation_energy_eV": {"r²SCAN": 4.43, "HSE06": 4.42, "DD-PBE0": 4.77, "HISS": 5.13}, "of_which_the_images'_correction_in_r²SCAN_eV": 0.12}, {"charge": "0", "starting_structures": "32, of which 10 gave electrons to the conduction band", "trapped_electrons": {"of_the_highest_filled_level": "Ga with 3 O has 20% (and gains 0.67 e), Zn with 3 O has 18% (and gains 0.45 e)", "closest_of_those_metals": "Ga–Zn at 2.41 Å, against 3.02 in the perfect film"}, "film's_change": {"furthest_move": "O by 1.84 Å", "move_over_0.5_Å": "2 O and 1 Zn", "bonds_broken": "1 In–O", "bonds_made": "2 In–O"}, "atoms_within_3.5_Å_xyz": "Zn 0.07 0.44 1.67; Ga 1.66 -0.93 0.49; O -1.95 0.77 1.02; In -2.15 -1.09 -0.05; O 2.32 0.51 -0.59; In 1.10 2.11 -1.02; O -0.99 -1.93 -1.53; O 0.93 2.13 1.58; O 2.04 -2.20 -0.88; O -0.95 2.82 -1.05; Ga -2.41 2.10 -0.22; O -1.73 -2.45 1.51; O -3.05 0.84 -1.46", "trapped_electrons'_Kohn–Sham_level_eV": {"r²SCAN": -0.64, "HSE06": -1.23, "DD-PBE0": -1.94, "HISS": -1.81, "HSE06, relaxed": -1.22}, "formation_energy_eV": {"r²SCAN": 4.03, "HSE06": 3.81, "DD-PBE0": 3.83, "HISS": 4.16, "HSE06, relaxed": 3.77}}], "level_(+2/0)_from_the_conduction_edge_eV": {"r²SCAN": 1.15, "HSE06": 1.01, "DD-PBE0": 0.68, "HISS": 0.66, "HSE06, relaxed": 0.96}, "stable_charge_at_the_conduction_edge,_before_any_hop": {"r²SCAN": "+2", "HSE06": "+2", "DD-PBE0": "+2", "HISS": "+2", "HSE06, relaxed": "+2"}, "those_methods_agree_on_it": true, "levels_with_every_charge_at_the_chosen_site_eV": {"(+2/+1)": {"r²SCAN": 2.71, "HSE06": 2.62, "DD-PBE0": 2.3, "HISS": 2.28}, "(+1/0)": {"r²SCAN": -0.4, "HSE06": -0.61, "DD-PBE0": -0.94, "HISS": -0.97}}, "correlation_energy_U_there,_the_second_electron's_level_less_the_first's_eV": {"r²SCAN": -3.11, "HSE06": -3.23, "DD-PBE0": -3.24, "HISS": -3.25}, "repeats": [{"method": "r²SCAN in VASP 6.6.1, with its usual PAW potentials (In_d, Ga_d, Zn, O and H), at 600 eV and at the same k-point and structures. Where a filled level lies within 0.5 eV of the conduction edge, the lower of a singlet and a triplet is taken. A charged cell's PBEsol start warns of BRMIX, as it begins from neutral atoms. The gases, the alignment, the gap and the edge are VASP's own, the last two from a run at Γ alone.", "cell's_gap_eV": 1.06, "formation_energy_by_charge_eV": {"+2": 1.77, "0": 4.09}, "level_(+2/0)_from_the_conduction_edge_eV": 1.16}], "notes": ["Adding this defect and undoing it lowered the cell by 0.26 eV in r²SCAN, so the search began again from the lower cell, in which the chosen O may have moved, and all values are counted from that.", "At charge +2, it settled further once its search was pooled with another in this cell.", "At charge +2, the film doesn't go back once the defect is undone, but in r²SCAN stays 0.33 eV over where it began.", "At charge +1, the program warns of unconfirmed_state in HSE06, DD-PBE0, HISS and relaxed HSE06.", "At charge +1, relaxing in HSE06 led to another structure, with a move of 0.6 Å, so that has no value."], "note_on_the_runs": "A run of rough relaxations has up to four, with the time of all and the steps of the longest.", "run_times": ["rough r²SCAN relaxations of a search, in our DFT code, 56 runs (173 to 174 atoms): 49 to 860 s each on 8 vCPUs (AMD EPYC).", "relaxations with a learned potential, and not DFT, 4 runs (173 atoms): 7 to 12 s each on one shared H100.", "r²SCAN relaxation and single point, in our DFT code, 5 runs (173 to 174 atoms): 173 to 826 s each on 8 vCPUs (AMD EPYC, AMD EPYC 9755, Intel Xeon).", "rough r²SCAN relaxations of a search, in our DFT code, 10 runs (173 to 174 atoms): 80 to 1,419 s each on 4 vCPUs (AMD EPYC, AMD EPYC 9755).", "single points in HSE06, DD-PBE0, HISS, with the search for lower states, in our DFT code, 3 runs (173 atoms): 45 to 215 s each on one H100.", "HSE06 relaxation and single point, in our DFT code, 3 runs (173 atoms): 23 to 87 s each on one H100.", "the molecule O₂ in each method, in our DFT code (2 atoms): 58 s on one H200.", "r²SCAN force constants by finite differences, in our DFT code (174 atoms): 258 s on 8 vCPUs (AMD EPYC).", "rough r²SCAN relaxations of a search, in our DFT code (174 atoms): 11 s on one H200.", "single points in HSE06, DD-PBE0, HISS, with the search for lower states, in our DFT code (174 atoms): 51 s on one H200.", "HSE06 relaxation and single point, in our DFT code (174 atoms): 25 s on one H200.", "single points in r²SCAN, HSE06, DD-PBE0, HISS, with the search for lower states, in our DFT code (174 atoms): 157 s on one H200.", "single points in HSE06, with the search for lower states, in our DFT code (174 atoms): 42 s on one H200.", "r²SCAN relaxation and single point, in our DFT code (174 atoms): 15 s on one H200."]}